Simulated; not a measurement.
{"material": "MoSSe (S–Mo–Se from the bottom) on MoSSe (Se–Mo–S from the bottom), parallel, at −2% biaxial strain", "series": ["MoSSe (S–Mo–Se from the bottom) on MoSSe (Se–Mo–S from the bottom), parallel: the biaxial strain changes"], "method": "Plane-wave PAW DFT in VASP, with static nuclei and a dipole correction, for a free-standing stack. It's relaxed in r²SCAN+rVV10 at 380 eV and 12×12 k-points, and again in each of rev-vdW-DF2, optB86b-vdW and LDA, on that method's own lattice. The lattice is the lone layer's, with the stated strain (positive is tensile). HSE06-D3(BJ) gives single points on the r²SCAN+rVV10 structures, at 350 eV and 9×9 k-points. Levels are generalised Kohn–Sham ones, on the mesh and the lines of symmetry, or for HSE06 on its mesh and at the main method's edges and valleys. Spin–orbit coupling is left out unless it's named, and starts with spin were tried in r²SCAN+rVV10. Each layer's type of structure is assumed, and it may never have been made in that form. The whole upper layer is shifted along the cell's long diagonal, and at each shift only its mean place in the plane is held. Each stacking keeps its symmetry, which in the hollows is threefold. Barriers and stresses are read from a Fourier series through those energies and slopes. Real bilayers switch by moving their walls, so the barrier gives no coercive field. The FFT grids are set by hand, so that compared runs share them, and VASP warns wherever one is under its accurate size.", "definitions": "In the eclipsed stacking the facing anions lie over each other, and the hollow ones are a third and two thirds of the cell's long diagonal from it. A stacking's letters are its planes' sites from the bottom, with capitals for the anions and a space between layers. Two layers are parallel if the sites run the same way from the first plane of each to its second. The binding energy is against the layers alone on the same lattice, per area of one interface, and a spacing is between the facing planes of atoms. The potential's step is the electrostatic potential in the vacuum above less that below, and so is positive where the dipole points up. An electron's vacuum level is that much higher below than above. The polarisation is the dipole per area, which is ε₀ times the step. The moved electrons are those that cross the middle of a gap as the layers are put together.", "known_errors": ["Against measurements, r²SCAN+rVV10's mean absolute error, as a share of their mean, is 16% for the steps of BN's and four dichalcogenides' parallel stacks of 2 to 6 layers (chiefly Wang et al., arXiv:2108.07659, and Cao et al., arXiv:2407.20303; 14 values, mostly too low; 18% in changes between like cases, with 13 of 16 the right way; mark met); 2.8% for a BN bilayer's steps up to 1.7 GPa (arXiv:2609.30491; 5 values, mostly too high; 13% in changes between like cases, with 10 of 10 the right way; mark met); 6% for the splittings at K between the layers of WSe₂ (2 values; 36% in changes between like cases, with 1 of 1 the right way; mark met); 7% for bilayers' shear modes (10 values, mostly too low; 29% in changes between like cases, with 4 of 4 the right way; mark met); 6% for their breathing modes (7 values, mostly too low; 48% in changes between like cases, with 5 of 5 the right way; mark met); 51% for a shear wall's width in WS₂ (Weston et al., arXiv:1911.12664, who don't define it; 1 value, too high; mark missed); 0.3% for hexagonal layers' lattice constants, against their bulk crystals' (11 values, mostly too high; 2.2% in changes between like cases, with 53 of 53 the right way; mark met); 1.6% for the distances between layers' middles, against their bulk crystals' (13 values, mostly too high; 3.4% in changes between like cases, with 67 of 67 the right way; mark met). The marks are our own, and were set beforehand.", "Barriers and binding energies weren't checked against measurements. In an early sample of these bilayers, the bridge's energy differs from the RPA's by 6% (40 cases, and 30% at worst) in r²SCAN+rVV10, and by 77% (40 cases, mostly above, and 124% at worst) in HSE06-D3(BJ). Neither the RPA nor HSE06-D3(BJ) has its own spacings, on which that energy depends steeply.", "The LDA has no long-range dispersion. Its binding energies in an early sample of bilayers differ from r²SCAN+rVV10's by 34% (144 cases, mostly below, and 50% at worst).", "In an early sample, Quantum ESPRESSO differs from VASP by 7% (47 cases, mostly below, and at worst −9.9 against +1.9 mV) in the step, and 11% (56 cases, mostly below, and 18% at worst) in the bridge's energy. Each such percentage is the sum of the differences' sizes over the sum of the values'. A later case can differ by more than the sample's worst.", "A Janus layer's own step differs between the codes through Quantum ESPRESSO's potentials, which were made for PBE. In one MoSSe layer its step is 11% under VASP's with PseudoDojo's and 5% over with SG15's, while harder potentials move VASP's by under 2%.", "Band edges and gaps weren't checked against measurements. These methods' gaps, HSE06's included, are usually under a free layer's quasiparticle gap."], "layers_from_the_bottom": [{"layer": "MoSSe (Se–Mo–S from the bottom)", "structure": "trigonal prismatic (H)", "r²SCAN+rVV10": {"own_lattice_constant_A": 3.236, "strain_percent": -2.0, "size_of_its_own_step_V": 0.759}}, {"layer": "MoSSe (S–Mo–Se from the bottom)", "structure": "trigonal prismatic (H)", "r²SCAN+rVV10": {"own_lattice_constant_A": 3.236, "strain_percent": -2.0, "size_of_its_own_step_V": 0.759}}], "symmetry": "The two hollow stackings are each other's mirror images, with the same energy and opposite dipoles. So only the first is listed, and the bridge and the eclipsed stacking have no vertical dipole.", "lattice_constant_A": {"r²SCAN+rVV10": 3.171, "rev-vdW-DF2": 3.163, "optB86b-vdW": 3.161, "LDA": 3.118}, "binding_energy_in_the_lower_hollow_meV_per_A2": {"r²SCAN+rVV10": 22.1, "LDA": 13.05}, "stackings": {"first hollow": {"sites": "AbA BcB", "spacing_A": {"r²SCAN+rVV10": 3.096, "rev-vdW-DF2": 3.005, "optB86b-vdW": 3.025, "LDA": 2.88}, "potential's_step_mV": {"r²SCAN+rVV10": -60.4, "rev-vdW-DF2": -70.3, "optB86b-vdW": -66.2, "LDA": -93.2, "HSE06-D3(BJ)": -55.3}, "upward_force_left_on_the_upper_layer_eV_per_A_per_cell": {"HSE06-D3(BJ)": -0.128}, "electrons_moved_up_1e12_per_cm2": {"r²SCAN+rVV10": [1.89]}, "rise_of_the_mean_potential_at_the_atoms_between_the_layers_mV": {"r²SCAN+rVV10": -59.0, "rev-vdW-DF2": -68.1, "rev-vdW-DF2 with spin–orbit coupling": -68.1, "optB86b-vdW": -64.2, "LDA": -89.9, "HSE06": -54.1}, "shear_mode_of_rigid_layers_per_cm": {"r²SCAN+rVV10": 18.8, "rev-vdW-DF2": 20.1, "optB86b-vdW": 19.6, "LDA": 22.9}, "breathing_mode_of_rigid_layers_per_cm": {"r²SCAN+rVV10": 32.1, "rev-vdW-DF2": 33.2, "optB86b-vdW": 32.4, "LDA": 33.7}, "gap_eV": {"r²SCAN+rVV10": 1.224, "rev-vdW-DF2": 1.0, "rev-vdW-DF2 with spin–orbit coupling": 0.985, "optB86b-vdW": 1.035, "LDA": 0.869, "HSE06": 1.685}, "valence_and_conduction_edges_against_the_vacuum_above_eV": {"r²SCAN+rVV10": [-5.027, -3.802], "rev-vdW-DF2": [-4.993, -3.993], "rev-vdW-DF2 with spin–orbit coupling": [-4.986, -4.001], "optB86b-vdW": [-4.966, -3.932], "LDA": [-4.915, -4.046], "HSE06": [-5.238, -3.553]}, "their_places": {"r²SCAN+rVV10": ["Γ, with 48% and 52% on the layers from the bottom", "0.53 of the way from Γ to K, with 61% and 39% on the layers from the bottom"], "rev-vdW-DF2 with spin–orbit coupling": ["Γ, with 48% and 52% on the layers from the bottom", "0.53 of the way from Γ to K, with 62% and 38% on the layers from the bottom"], "HSE06": ["Γ, with 48% and 52% on the layers from the bottom", "0.53 of the way from Γ to K, with 60% and 40% on the layers from the bottom"]}, "splitting_of_the_top_two_filled_levels_at_K_meV": {"r²SCAN+rVV10": 62.0, "rev-vdW-DF2": 72.0, "rev-vdW-DF2 with spin–orbit coupling": 72.0, "optB86b-vdW": 68.0, "LDA": 97.0, "HSE06": 57.0}}, "bridge": {"sites": "midway between the hollows", "energy_over_the_first_hollow_meV_per_cell": {"r²SCAN+rVV10": 14.7, "LDA": 19.72, "HSE06-D3(BJ)": 26.04}, "spacing_A": {"r²SCAN+rVV10": 3.202, "LDA": 3.027}, "upward_force_left_on_the_upper_layer_eV_per_A_per_cell": {"HSE06-D3(BJ)": -0.118}}, "eclipsed": {"sites": "AbA AbA", "energy_over_the_first_hollow_meV_per_cell": {"r²SCAN+rVV10": 69.74, "optB86b-vdW": 70.15, "LDA": 71.05, "HSE06-D3(BJ)": 121.96}, "spacing_A": {"r²SCAN+rVV10": 3.7, "rev-vdW-DF2": 3.618, "optB86b-vdW": 3.625, "LDA": 3.645}, "upward_force_left_on_the_upper_layer_eV_per_A_per_cell": {"HSE06-D3(BJ)": -0.094}}}, "sliding_between_the_hollows": {"change_in_the_step_from_the_first_to_the_second_mV": {"r²SCAN+rVV10": 120.7, "rev-vdW-DF2": 140.7, "optB86b-vdW": 132.3, "LDA": 186.4, "HSE06-D3(BJ)": 110.5}, "half_the_change_in_polarisation_pC_per_m": {"r²SCAN+rVV10": 0.534, "rev-vdW-DF2": 0.623, "optB86b-vdW": 0.586, "LDA": 0.825, "HSE06-D3(BJ)": 0.489}, "methods_agree_on_that_change's_sign": "yes", "barrier_from_the_lower_hollow_meV_per_cell": {"r²SCAN+rVV10": 14.7, "LDA": 19.72}, "barrier_from_the_lower_hollow_meV_per_A2": {"r²SCAN+rVV10": 1.689, "LDA": 2.343}, "largest_shear_stress_out_of_the_lower_hollow_MPa": {"r²SCAN+rVV10": 466.0, "optB86b-vdW": 500.0, "LDA": 668.0}}, "lone_wall_between_opposite_domains": {"model": "These are worked out from each method's sliding curve and the layer's stiffness, by the continuum Frenkel–Kontorova model of two flat sheets that share the strain, and not from a cell with a wall in it. A shear wall runs along the slip, and a tensile one across it. The width is the slip over its steepest gradient.", "layer's_C11_and_C12_N_per_m": {"r²SCAN+rVV10": [152.8, 35.0], "rev-vdW-DF2": [146.8, 31.5], "optB86b-vdW": [147.8, 31.8], "LDA": [157.3, 32.6]}, "shear_wall's_energy_eV_per_nm": {"r²SCAN+rVV10": 0.964, "rev-vdW-DF2": 1.012, "optB86b-vdW": 0.988, "LDA": 1.161}, "shear_wall's_width_nm": {"r²SCAN+rVV10": 4.27, "rev-vdW-DF2": 3.98, "optB86b-vdW": 4.09, "LDA": 3.67}, "tensile_wall's_energy_eV_per_nm": {"r²SCAN+rVV10": 1.553, "rev-vdW-DF2": 1.614, "optB86b-vdW": 1.576, "LDA": 1.844}, "tensile_wall's_width_nm": {"r²SCAN+rVV10": 6.88, "rev-vdW-DF2": 6.34, "optB86b-vdW": 6.53, "LDA": 5.83}}, "r²SCAN+rVV10_along_the_long_diagonal": {"shift_from_the_eclipsed_stacking_A": [0.0, 0.915, 1.831, 2.288, 2.746], "energy_meV_per_cell": [69.74, 44.09, 0.0, 8.4, 14.7], "spacing_A": [3.7, 3.444, 3.096, 3.156, 3.202], "potential's_step_mV": [0.0, -10.0, -60.4, -38.9, 0.0]}, "r²SCAN+rVV10_structure_in_the_first_hollow": {"cell_A": [[2.746, -1.5854, 0.0], [2.746, 1.5854, 0.0], [0.0, 0.0, 24.0]], "fractional_positions": {"Se": "0.0000 0.0000 0.2995; 0.3333 0.3333 0.7005", "Mo": "0.3333 0.3333 0.3710; 0.6667 0.6667 0.6289", "S": "0.0000 0.0000 0.4355; 0.3333 0.3333 0.5645"}}, "run_times": ["r²SCAN+rVV10 relaxation in VASP, 8 runs (3 to 6 atoms): 68 to 326 s each on 8 vCPUs (AMD EPYC, Intel Xeon).", "r²SCAN+rVV10 relaxation in VASP, 4 runs (6 atoms): 211 to 306 s each on 16 vCPUs (AMD EPYC, Intel Xeon).", "r²SCAN+rVV10 single point and bands in VASP (6 atoms): 194 s on 16 vCPUs (AMD EPYC).", "r²SCAN+rVV10 single points in VASP (6 atoms): 686 s on 8 vCPUs (AMD EPYC).", "rev-vdW-DF2 relaxation in VASP, 10 runs (3 to 6 atoms): 30 to 303 s each on 8 vCPUs (AMD EPYC, Intel Xeon).", "rev-vdW-DF2 single point and bands in VASP (6 atoms): 81 s on 8 vCPUs (Intel Xeon).", "rev-vdW-DF2 single point and bands with spin–orbit coupling in VASP (6 atoms): 251 s on 16 vCPUs (AMD EPYC).", "rev-vdW-DF2 single points in VASP (6 atoms): 339 s on 8 vCPUs (AMD EPYC).", "optB86b-vdW relaxation in VASP, 10 runs (3 to 6 atoms): 40 to 305 s each on 8 vCPUs (AMD EPYC, Intel Xeon).", "optB86b-vdW single point and bands in VASP (6 atoms): 158 s on 8 vCPUs (AMD EPYC).", "optB86b-vdW single points in VASP (6 atoms): 317 s on 8 vCPUs (Intel Xeon).", "LDA relaxation in VASP, 10 runs (3 to 6 atoms): 18 to 304 s each on 8 vCPUs (AMD EPYC, Intel Xeon).", "LDA single point and bands in VASP (6 atoms): 110 s on 8 vCPUs (AMD EPYC).", "LDA single points in VASP (6 atoms): 107 s on 8 vCPUs (AMD EPYC).", "HSE06-D3(BJ) single point in VASP, 3 runs (6 atoms): 523 to 1,178 s each on 32 vCPUs (AMD EPYC).", "r²SCAN+rVV10 single points with spin in VASP (6 atoms): 287 s on 8 vCPUs (AMD EPYC).", "r²SCAN+rVV10 single points of the layers, together and alone, in VASP (6 atoms): 184 s on 8 vCPUs (AMD EPYC)."]}